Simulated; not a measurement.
{"formula": "Mg2PoSe", "space_group": "I-42d", "property": "refractive index and optical absorption", "method": {"name": "r²SCAN+rVV10 by independent particles, moved to HSE06's gap, without excitons, local fields, phonons or spin–orbit coupling", "program": "dft", "known_error": "In our tests on 54 crystals with direct gaps over 1.2 eV, it missed the refractive index measured below the gap by 3% on average, while Abbe numbers were about a quarter too high, and absorption near the edge was often only half the measured."}, "notes": ["If p, d or f levels of Po form a band edge, spin–orbit coupling mixes them, which can shrink the spread between polarisations.", "The onsets share the error of HSE06's gap. We have no test against measurement on compounds of Po or At, and in our tests on 56 of Tl, Pb or Bi, HSE06 without spin–orbit coupling missed the measured gap by 0.5 eV on average, and was usually too wide.", "The remaining notes are on the crystal's structure and ground state.", "Nearly all the compounds of Po from which the hull is built are copies of like elements' compounds, so a missing competing phase is likelier than usual.", "Without spin–orbit coupling, the gap in r²SCAN+rVV10 of a compound of Pb, Bi or Po can be far wider than the real one, as it is in PbTe and Bi₂Te₃.", "With spin–orbit coupling a gap in r²SCAN+rVV10 is usually too narrow, so it needn't be nearer the real one than the gap without."], "caution": "Some of these results are doubtful; see the notes after them.", "values": {"refractive_index_at_long_wavelengths": 2.33, "electronic_permittivity": 5.44, "refractive_index_at_589_nm": 2.52, "refractive_index_at_589_nm_by_polarisation": {"across c": 2.51, "along c": 2.54}, "birefringence_at_long_wavelengths": 0.002, "birefringence_at_589_nm": 0.027, "abbe_number": null, "onset_of_direct_absorption_at_1_per_μm_eV": 2.51, "onset_above_band_gap_eV": 0.18, "onset_of_direct_absorption_at_10_per_μm_eV": 3.68, "direct_absorption_at_589_nm_per_μm": 0, "efficiency_of_an_ideal_solar_cell_0.5_μm_thick_by_direct_absorption_percent": 12.6}, "structure": {"cell": {"a": 6.287, "c": 12.45}, "sites": [["Mg", "8d", 0.2869, 0.25, 0.125], ["Po", "4a", 0, 0, 0], ["Se", "4b", 0, 0, 0.5]], "relaxed_in": "r²SCAN+rVV10", "starting_structure": "a guess, made by putting other elements into another crystal's structure, with its cell estimated from like compounds, by learned potentials and a fit to DFT's volumes"}, "ground_state": {"method": "r²SCAN+rVV10", "program": "dft", "energy_above_hull_meV_per_atom": 30, "magnetic_order": "none"}, "notes_on_the_results": {"notes": ["Every transition is moved up by 0.20 eV, which makes the least direct gap 2.33 eV, as in HSE06. That is also its band gap.", "The transition across r²SCAN+rVV10's least direct gap, at Γ, is allowed: its Kane energy 2|p|²/m is 3.76 eV, as a mean over polarisations (0.00 across c and 11 along c).", "Some polarisation reaches 1 per μm at 2.36 eV, and at 2.60 eV all of them do, a spread of 0.24 eV. By axis, it is first reached at 2.60 eV across c and 2.36 eV along c.", "Up to 9 eV, the mean ε₂, smoothed by 0.1 eV, has peaks of 11 at 5.2 eV and 8.9 at 7.1 eV.", "The mean index rises by 0.2047 from 656 to 486 nm, for an Abbe number of 7.4, which doesn't count, since the crystal absorbs at or near those wavelengths.", "Sunlight (AM1.5G) offers 8.4 mA/cm² above the band gap of 2.33 eV, of which a film 500 nm thick on a mirror, with no reflection at its front, absorbs 6.7. With only the radiative loss of a perfect absorber with that gap, a film's efficiency would be 12.6%.", "Spin–orbit coupling, which is left out, narrows the least direct gap by 0.50 eV, and may move the onsets by as much. The absorption at 589 nm could then be much stronger. A solar cell's efficiency could be far from this one."]}, "run_times": {"this_property": ["HSE06 single point with band energies (8 atoms, 75 k-points, bands at 4 k-points): 23 s on 16 vCPUs (AMD EPYC).", "r²SCAN+rVV10 single point with independent-particle optics, 2 runs (8 atoms, 75 k-points): 31 s (1 k-point for the optics, 16 empty bands) and 1.8 min (44 empty bands, k·p interpolation between the k-points) on 4 vCPUs (Intel Xeon).", "Together these used 15 vCPU-minutes."]}}